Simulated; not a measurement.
{"formula": "C12H26Cl2N2O2", "space_group": "P-1", "property": "band gap under pressure", "method": {"name": "r²SCAN+rVV10, from cells of slightly less and more volume with the shape and atoms relaxed, at 0 K", "program": "dft", "known_error": "In our tests of r²SCAN on nine mostly stiff crystals without moments, the gap's dE/d ln V was on average 1.0 eV from the measured one and its dE/dP 7 meV per GPa, though a soft crystal's error per GPa can be many times that."}, "notes": ["Its molecules, chains or layers are only weakly bound to one another, so the modulus, and any slope per GPa, is rough.", "The remaining notes are on the crystal's structure and ground state.", "In a crystal of molecules, the gap in r²SCAN+rVV10 was typically 35 to 45% narrower than by G₀W₀ in our tests."], "values": {"gap_slope_with_pressure_meV_per_GPa": 149, "gap_slope_with_log_volume_eV": -2.06, "least_direct_gap_slope_with_log_volume_eV": -2.02, "hydrostatic_bulk_modulus_GPa": 13.9}, "structure": {"cell": {"a": 5.702, "b": 7.066, "c": 9.888, "alpha": 104.45, "beta": 95.24, "gamma": 110.03}, "sites": [["C", "2i", 0.0167, 0.035, 0.4338], ["C", "2i", 0.1286, 0.8956, 0.8467], ["C", "2i", 0.1198, 0.7544, 0.7009], ["C", "2i", 0.1654, 0.7666, 0.946], ["C", "2i", 0.2954, 0.6224, 0.8693], ["C", "2i", 0.3268, 0.6707, 0.7276], ["H", "2i", 0.0194, 0.3307, 0.0385], ["H", "2i", -0.0225, 0.9, 0.3405], ["H", "2i", 0.0633, 0.3782, 0.3394], ["H", "2i", 0.0424, 0.0688, 0.1464], ["H", "2i", 0.1674, 0.7617, 0.4955], ["H", "2i", 0.1726, 0.4564, 0.8456], ["H", "2i", 0.2088, 0.1491, 0.4454], ["H", "2i", 0.291, 0.0457, 0.8709], ["H", "2i", 0.2754, 0.8677, 0.0511], ["H", "2i", 0.3475, 0.9865, 0.6225], ["H", "2i", 0.422, 0.4381, 0.6327], ["H", "2i", 0.4773, 0.6466, 0.9314], ["H", "2i", 0.5127, 0.7993, 0.741], ["O", "2i", 0.2966, 0.4975, 0.6096], ["N", "2i", 0.1662, 0.8646, 0.5902], ["Cl", "2i", 0.3596, 0.7269, 0.3004]], "relaxed_in": "r²SCAN+rVV10", "starting_structure": "a measured one from the Crystallography Open Database"}, "ground_state": {"method": "r²SCAN+rVV10", "program": "dft", "energy_above_hull_meV_per_atom": 115, "band_gap_eV": 5.99, "magnetic_order": "none"}, "notes_on_the_results": {"notes": ["With 2% less and more volume (steps of 0.02 in ln V), and the shape and atoms relaxed, the pressure changes by +0.30 and −0.25 GPa, which is a bulk modulus of 13.9 GPa. Each 1% of volume changes a by 0.48%, b by −0.01% and c by 0.39%, and the angles too.", "The r²SCAN+rVV10 gap changes by +43 meV when squeezed and by −40 meV when stretched, so dE/d ln V is −2.06 eV and dE/dP is 148.6 meV per GPa.", "The least direct gap changes by +42 meV when squeezed and by −39 meV when stretched, so its dE/d ln V is −2.02 eV and its dE/dP is 145.6 meV per GPa."]}, "run_times": {"this_property": ["r²SCAN+rVV10 relaxation in a fixed cell, 11 runs (44 atoms, 120 k-points): from 18 s (5 steps) to 65 s (8 steps) on 16 vCPUs, summing to 6.3 min.", "r²SCAN+rVV10 single point with band energies, 3 runs (44 atoms, bands at 78 k-points): from 10 s (36 k-points) to 10 s (24 k-points) on 16 vCPUs, summing to 30 s.", "Together these used 1.8 vCPU-hours."]}}